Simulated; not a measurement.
{"formula": "CaAgGe2", "space_group": "P2_1/m", "property": "orbital make-up of the electronic states", "method": {"name": "r²SCAN, with Löwdin's projections of the states", "program": "our DFT code", "known_error": "In our tests on 61 crystals, our DFT code and VASP agreed within 0.05 eV on a centre and 1 point on a share nine times in ten, but another choice of orbitals often changes a share by 10 to 60% of itself, and typically moves a centre by 0.1 eV, or by 0.3 for an early metal's d and 0.7 for a metal's p."}, "notes": ["Our DFT code projects the states on free atoms' orbitals, made orthogonal by Löwdin's method, and our own script averages over energy, so counts and shares are approximate.", "A shell's centre is the mean energy of the middle 80% of its filled states, over all its element's atoms, and its marks are the means around their 10% and 90% points. Its count includes its share of the bonds, so a formally empty shell has one too.", "Energies are from the Fermi level, and states are counted down to −12 eV, or −17 for Ge 4s and Ge 4p. A shell may have gaps between its marks, so its centre is a mean and needn't be a level. Weight in a distant band can pull a mark far out, and the centre too.", "Densities of states are of both spins, and are converged to about 5%, except beside narrow peaks and in dips. Those at the Fermi level are averaged over about 0.1 eV, so beside a steep edge they take in its tail.", "The rest of the states lies in shells that aren't named, such as most elements' outer s, or in no orbital, as between the atoms. Most metals' empty p shells aren't projected on, so their neighbours' counts and shares take in part of that weight.", "The empty d shell of Ca is projected on for the shares, and not for the counts.", "The d shell of Ca is wide enough to take in part of the neighbours' states, so its weight at the Fermi level can be too high."], "values": {"filled_shells": {"Ag 4d": {"electrons_per_atom": 9.8, "centre_eV": -5.23, "lower_mark_eV": -6.1, "upper_mark_eV": -4.0}, "Ge 4s": {"electrons_per_atom": 1.5, "centre_eV": -8.79, "lower_mark_eV": -11.2, "upper_mark_eV": -3.2}, "Ge 4p": {"electrons_per_atom": 3.3, "centre_eV": -3.03, "lower_mark_eV": -7.2, "upper_mark_eV": -0.7}}, "states_at_the_fermi_level_per_eV_per_atom": 0.24, "mean_states_per_eV_per_atom_in_ranges_from_the_fermi_level": {"−1.5 to 0 eV": 0.38, "−0.3 to 0 eV": 0.26, "0 to 0.3 eV": 0.25, "0 to 1.5 eV": 0.27}, "shares_at_the_fermi_level_percent": {"Ge 4p": 58, "Ca 3d": 20, "Ge 4s": 8, "Ag 4d": 7, "the rest": 7}, "states_at_the_fermi_level_per_eV_per_atom_of_its_element": {"Ca 3d": 0.19, "Ag 4d": 0.063, "Ge 4s": 0.036, "Ge 4p": 0.28}}, "structure": {"cell": {"a": 4.407, "b": 4.25, "c": 9.294, "beta": 102.61}, "sites": [["Ca", "2e", 0.1289, 0.25, 0.2137], ["Ag", "2e", 0.7582, 0.25, 0.5012], ["Ge", "2e", 0.3351, 0.25, 0.669], ["Ge", "2e", 0.3666, 0.25, 0.935]], "relaxed_in": "r²SCAN", "starting_structure": "a calculated one from the Alexandria database"}, "ground_state": {"method": "r²SCAN", "program": "our DFT code", "energy_above_hull_meV_per_atom": 40, "magnetic_order": "none"}, "notes_on_the_results": {"notes": ["Within 1.5 eV of the Fermi level the density of states, per eV and atom and averaged over about 0.1 eV, is highest (0.49) at the lower end of that range. Within 1.5 eV of the Fermi level it is lowest (0.16) at +1.10 eV.", "The remaining notes are on the crystal's structure and ground state.", "Another structure of this formula, one from Alexandria in space group Pnma, lies 6 meV per atom below the crystal."]}, "run_times": {"this_property": ["Our DFT code, r²SCAN single point with density of states, 2 runs (8 atoms, 288 k-points, 1,920-point k-mesh for the density of states): 53 to 55 s each on 16 vCPUs (Intel Xeon).", "Of these, the runs added for the analysis of the shells (methods run: r²SCAN) used 14 vCPU-minutes.", "Of these, the runs added for the analysis of the Fermi level (methods run: r²SCAN) used 15 vCPU-minutes.", "A calculation may also rest on runs that weren't added for it."]}}